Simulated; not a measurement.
{"formula": "C13H4F5N", "space_group": "P-1", "property": "Bader charges", "method": {"name": "r²SCAN+rVV10, with Bader's analysis of the density", "program": "our DFT code", "known_error": "In our tests on over 100 crystals, our DFT code's and VASP's mean charges of an element differed by 0.01 e in the median, and by about 0.3 e at most, in perchlorates, where our DFT code's match a calculation with all the electrons."}, "notes": ["Sites are numbered by element in the order of the structure's list, and are given only where an element's atoms differ by 0.05 e or more.", "A Bader charge is not an oxidation state: in a salt it's usually smaller, and in an alloy it also counts how the atoms share the space.", "Our own script averages the atoms' charges, and gives any maximum of the density on a bond between two like atoms of a non-metal or metalloid to those atoms."], "caution": "The crystal's structure or ground state is in some doubt; see the notes after the results.", "values": {"mean_charges_e": {"C": 0.32, "H": 0.11, "N": -1.26, "F": -0.67}, "charges_of_unlike_sites_e": {"C1": 0.65, "C2": 0.02, "C3": 0.47, "C4": 0.0, "C5": 0.57, "C6": -0.01, "C7": 0.64, "C8": 0.6, "C9": 0.62, "C10": 0.0, "C11": 0.04, "C12": -0.03, "C13": 0.61}, "mean_basin_volumes_Å3": {"C": 9.0, "H": 6.0, "N": 14.8, "F": 15.2}}, "structure": {"cell": {"a": 5.864, "b": 8.003, "c": 10.534, "alpha": 81.88, "beta": 78.16, "gamma": 85.31}, "sites": [["C", "2i", 0.0549, 0.3824, 0.2967], ["C", "2i", 0.0756, 0.3046, 0.0804], ["C", "2i", 0.0691, 0.1488, 0.6591], ["C", "2i", 0.0819, 0.228, 0.8672], ["C", "2i", 0.1452, 0.8378, 0.0817], ["C", "2i", 0.1542, 0.9148, 0.2945], ["C", "2i", 0.1498, 0.766, 0.8777], ["C", "2i", 0.1699, 0.3783, 0.1709], ["C", "2i", 0.1655, 0.6885, 0.6611], ["C", "2i", 0.1895, 0.2987, 0.9515], ["C", "2i", 0.1881, 0.2188, 0.7344], ["C", "2i", 0.2586, 0.9096, 0.1666], ["C", "2i", 0.2637, 0.7609, 0.7455], ["H", "2i", 0.2366, 0.9687, 0.361], ["H", "2i", 0.3604, 0.3488, 0.9176], ["H", "2i", 0.3599, 0.2657, 0.6944], ["H", "2i", 0.4269, 0.9629, 0.127], ["N", "2i", 0.2547, 0.835, 0.957], ["F", "2i", 0.1436, 0.4548, 0.3802], ["F", "2i", 0.1675, 0.1357, 0.5333], ["F", "2i", 0.2749, 0.6824, 0.538], ["F", "2i", 0.3748, 0.4506, 0.1314], ["F", "2i", 0.4703, 0.8281, 0.7022]], "relaxed_in": "r²SCAN+rVV10", "starting_structure": "a measured one from the Crystallography Open Database"}, "ground_state": {"method": "r²SCAN+rVV10", "program": "our DFT code", "energy_above_hull_meV_per_atom": 323, "magnetic_order": "none"}, "notes_on_the_results": {"notes": ["The basins leave out 3% of the cell, where the density is under 0.001 electrons per bohr³.", "The remaining notes are on the crystal's structure and ground state.", "Its volume ends 7% smaller than in the measured structure from which it began. The calculation leaves out thermal and zero-point expansion.", "In our tests on crystals of molecules, so narrow a gap in r²SCAN+rVV10 was typically 25 to 40% narrower than HSE06's, which may itself be too narrow."]}, "run_times": {"this_property": ["Our DFT code, r²SCAN+rVV10 single point with Bader charges (46 atoms, 84 k-points): 32 s on 16 vCPUs (Intel Xeon)."]}}